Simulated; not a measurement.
{"formula": "YZr", "space_group": "Pbcm", "property": "magnetic ground state among collinear orders", "method": {"name": "r²SCAN", "program": "dft", "known_error": "On metals with no moment on V to Ni or in an f shell in our tests, it told rightly whether a magnet has a net moment or is an antiferromagnet in 4 of 7, gave moments to 7 of 18 that have no magnetic order, and made weak magnets' moments several times too large. Its competing phases and elements may have used any of our builds. Put on one zero, their energies agreed within 0.13 meV per atom in nine of ten, but about one magnetic run in fifty ended in another state."}, "notes": ["The moments are spins alone, and a site's is that within a sphere whose radius is about 0.4 of its atom's shortest bond.", "The polarisation is averaged over about 0.1 eV."], "caution": "Some of these results are doubtful; see the notes after them.", "values": {"magnetic_order": "ferromagnetic", "kind_of_order_is_decided_in_this_method": true, "net_moment_μB_per_formula_unit": 0.2, "magnetisation_T": 0.041, "site_moments_μB": {"Y": 0.12, "Zr": -0.05}, "spin_polarisation_at_fermi_level_percent": 9, "list_of_orders": [{"order": "parallel spins", "energy_meV_per_magnetic_atom": 0}, {"order": "no moments", "energy_meV_per_magnetic_atom": 9.1}]}, "structure": {"cell": {"a": 7.722, "b": 5.608, "c": 5.26}, "sites": [["Y", "4d", 0.1574, 0.0279, 0.25], ["Zr", "4d", 0.4129, 0.5771, 0.25]], "relaxed_in": "r²SCAN", "starting_structure": "a calculated one from the Open Quantum Materials Database"}, "ground_state": {"method": "r²SCAN", "program": "dft", "energy_above_hull_meV_per_atom": 64}, "notes_on_the_results": {"notes": ["By their coarse meshes of k-points, the list's energies can be several meV off.", "Learned potentials relaxed some other structures of this formula and put them higher, and DFT didn't calculate them, so one may still be lower.", "DFT often gives a metal weak moments that the real one lacks, so this one's may not be real.", "This is the lowest state found from seven collinear starts. The list's distances and energies, per Y, are from rougher runs with fewer k-points, on the structure relaxed from parallel spins. With the two compared states relaxed and with the full k-points, the best other state lies 8.1 meV per Y higher."]}}